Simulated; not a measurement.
{"formula": "NbV2Rh3", "space_group": "P4/mmm", "property": "magnetocrystalline anisotropy and orbital moments", "method": {"name": "r²SCAN with spin–orbit coupling, in the projected form, by second variation, summed by tetrahedra", "program": "dft", "known_error": "On 20 ferromagnetic metals in our tests, given their measured structures and orders, it had the measured easy direction for 16 and the anisotropy constant within a factor of two for 10, but another order can reverse its sign. r²SCAN has no unique form for spins that can tilt. On 60 random magnets with small cells, in the DFT code but with smearing, older PAW data and coarser k-meshes, the spin–orbit part in its multicollinear form, which we trust less, differed from the projected form's by a median of 21%, and had the other sign for 6. In the projected form, second variation came within 10% of self-consistent runs for 56 of the 58 of those that had both."}, "notes": ["The anisotropy is for 0 K, and includes the dipolar energy. We haven't tested the orbital moments against measurements.", "An element's sites are numbered as they come in the structure.", "The remaining notes are on the crystal's structure and ground state.", "r²SCAN can give a metal moments that are too large, or that the real one lacks, and can choose the wrong order."], "values": {"anisotropy_constant_MJ_per_m3": 0.13, "anisotropy_energy_meV_per_magnetic_atom": 0.036, "easy_axis": "c", "direction_is_clear_of_the_k_point_error": true, "orbital_moments_μB": {"spins along c": {"V": 0.007, "Rh2": 0.002}, "spins along a": {"V": -0.001, "Rh2": 0.007}}}, "structure": {"cell": {"a": 2.795, "c": 10.97}, "sites": [["Nb", "1a", 0, 0, 0], ["V", "2g", 0, 0, 0.338], ["Rh", "1d", 0.5, 0.5, 0.5], ["Rh", "2h", 0.5, 0.5, 0.1853]], "relaxed_in": "r²SCAN", "starting_structure": "a calculated one from the Alexandria database"}, "ground_state": {"method": "r²SCAN", "program": "dft", "energy_above_hull_meV_per_atom": 43, "magnetic_order": "antiferromagnetic"}, "notes_on_the_results": {"notes": ["In the calculated order, spins are parallel out to 2.80 Å, and opposed in all of the V–V pairs at 3.55 Å and in none at 3.95 Å. The real crystal's pattern can be another.", "Spin–orbit coupling is added to the collinear state by second variation. In r²SCAN the spin moments within atomic spheres are V ±1.03, Rh2 ±0.04 μB.", "The easy axis is c. Spins at right angles to it, along a, cost 0.0360 meV per magnetic atom more, so K = 0.134 MJ/m³, to within about 0.016 from the k-points and how they are summed.", "In meV per magnetic atom, the energy along a less that along c is made of +0.053 from spin–orbit coupling in second variation with smearing, +0.006 from removing the smearing and −0.023 from the dipolar fields between the atoms (without a sample's shape). Half the change in each element's spin–orbit energy is Nb +0.003, V −0.033, Rh +0.082. That splits what two elements cause together equally between them, and would add up to the first part if second order were exact.", "Orbital moments are means over a site's atoms, projected on orthogonalised (Löwdin) atomic orbitals, in second variation, and positive where parallel to the atom's spin.", "The dipolar part is summed over the spin density of the run without spin–orbit coupling. It leaves out each atom's field on itself, taking an atom to be all the points that lie nearest to it. With touching spheres as the atoms, it would be −0.024 meV per magnetic atom, in place of −0.023.", "In its projected form, r²SCAN sees the spin density only along the direction that is being tested, so a tilt of the spins away from that direction has no exchange field.", "The finest k-mesh has 1,936 points. The directions' energies are summed on it by tetrahedra, which have no smearing but converge more slowly with the k-mesh. The density, the spin and orbital moments and the elements' shares have a Gaussian smearing of 0.1 eV. The PAW data and the cutoff, of 495 eV, are the defaults of the DFT code."]}, "run_times": {"this_property": ["r²SCAN single point (12 atoms, 242 k-points, spin-polarised): 36 s on 4 vCPUs (Intel Xeon).", "NumPy and SciPy, dipolar sum over the spin density: 7 s on 4 vCPUs (Intel Xeon).", "r²SCAN single point with force-theorem magnetic anisotropy, continued from the converged state, 2 runs (12 atoms, 242 k-points, spin-polarised): 2.0 min and 7.5 min (1,936-point k-mesh for the non-self-consistent bands) on 4 vCPUs (Intel Xeon).", "Together these used 41 vCPU-minutes."]}}